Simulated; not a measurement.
{"formula": "Y3RuSi2", "space_group": "Pnma", "property": "relaxed structure and formation energy", "method": {"name": "r²SCAN", "program": "dft", "known_error": "On alloys and other crystals with few anions or none in our tests, it missed measured formation enthalpies by 0.05 eV per atom and volumes by 1.5% on average. Its competing phases and elements may have used any of our builds. Put on one zero, their energies agreed within 0.13 meV per atom in nine of ten, but about one magnetic run in fifty ended in another state."}, "notes": ["A learned potential took the relaxation's first steps, and DFT finished it. No distortion of lower symmetry was looked for, except any that an order of spins or orbitals brings, so the crystal may be unstable against one.", "The hull is built from a list of measured and predicted phases of these elements, in the same method. Most of those were relaxed by a learned potential and then loosely by DFT, which in a few left the potential's cell as it was.", "In our tests the cohesive energies of 22 transition metals missed by 0.4 eV per atom on average, and a compound carries its elements' errors in proportion.", "The states at the Fermi level are averaged over about 0.1 eV.", "A label such as Y1 counts that element's sites, in the structure's order.", "The formation energy is relative to hcp Y (ferromagnetic in r²SCAN, unlike the real metal; the moments lower that metal by about 40 meV per Y atom), hcp Ru and diamond Si.", "Our list of phases has no other structure of this formula, so none was compared."], "structure": {"cell": {"a": 11.504, "b": 4.175, "c": 11.267}, "sites": [["Y", "4c", 0.0603, 0.25, 0.1206], ["Y", "4c", 0.2144, 0.25, 0.7989], ["Y", "4c", 0.3792, 0.25, 0.0554], ["Ru", "4c", 0.1275, 0.25, 0.3575], ["Si", "4c", 0.3028, 0.25, 0.4896], ["Si", "4c", 0.4782, 0.25, 0.814]], "relaxed_in": "r²SCAN", "before_relaxation": {"source": "a calculated one from the Alexandria database", "space_group": "Pnma", "cell": {"a": 11.526, "b": 4.165, "c": 11.292}, "sites": [["Y", "4c", 0.0592, 0.25, 0.121], ["Y", "4c", 0.2121, 0.25, 0.8], ["Y", "4c", 0.3784, 0.25, 0.0564], ["Ru", "4c", 0.1285, 0.25, 0.36], ["Si", "4c", 0.3044, 0.25, 0.4919], ["Si", "4c", 0.4785, 0.25, 0.8136]]}}, "values": {"formation_energy_eV_per_atom": -0.751, "energy_above_hull_meV_per_atom": 52, "cohesive_energy_eV_per_atom": 5.42, "band_gap_eV": 0.0, "states_at_fermi_level_per_eV_per_atom": 0.51, "unenhanced_sommerfeld_coefficient_mJ_per_K2_per_mol_of_atoms": 1.21, "density_g_per_cm3": 5.2, "volume_Å3_per_atom": 22.55, "magnetic_order": "none", "dimensions_of_bonding": 3, "is_polar": false, "nearest_neighbours_Å": {"Ru–Si": 2.47, "Y–Ru": 2.78, "Y–Si": 2.95}, "neighbours": {"Y1": "1 Ru at 2.78 Å, 5 Si (2 at 3.00, 2 at 3.05 and 1 at 3.21 Å) and 3 Y (2 at 3.70 and 1 at 3.74 Å)", "Y2": "2 Ru at 2.85 Å, 5 Si (3 at 3.00, 1 at 3.04 and 1 at 3.63 Å) and 3 Y (1 at 3.46 and 2 at 3.61 Å)", "Y3": "5 Si (1 at 2.95, 2 at 3.04 and 2 at 3.05 Å), 3 Ru (1 at 3.02 and 2 at 3.06 Å) and 6 Y at 3.46 to 3.74 Å", "Ru": "3 Si (2 at 2.47 and 1 at 2.51 Å) and 6 Y at 2.78 to 3.06 Å", "Si1": "1 Ru at 2.51 Å and 8 Y (7 at 3.00 to 3.21 and 1 at 3.63 Å)", "Si2": "2 Ru at 2.47 Å (116° apart) and 7 Y at 2.95 to 3.05 Å"}, "lowest_mixture_of_other_formulas": [{"formula": "Y3Ru2Si3", "space_group": "Cmcm", "share_of_atoms": 0.54, "formation_energy_eV_per_atom": -0.914, "structure_is_from": "our own calculations"}, {"formula": "Y5Si3", "space_group": "P6_3/mcm", "share_of_atoms": 0.349, "formation_energy_eV_per_atom": -0.784, "structure_is_from": "the Materials Project"}, {"formula": "Y5Ru2", "space_group": "C2/c", "share_of_atoms": 0.111, "formation_energy_eV_per_atom": -0.323, "structure_is_from": "the Materials Project"}], "energy_above_that_mixture_meV_per_atom": 52}, "notes_on_the_results": {"notes": ["No lower state came from starting with parallel or opposed spins."]}, "run_times": {"relaxation_and_ground_state": ["The learned potential PET-MAD, first guess at the structure, which DFT may not use (24 atoms): 15 s on 4 vCPUs (AMD EPYC).", "r²SCAN single point (24 atoms, 20 k-points, spin-polarised): 65 s on 4 vCPUs (Intel Xeon).", "r²SCAN single point, 13 runs: from 8 s (24 atoms, 90 k-points, light settings) to 1.9 min (48 atoms, 45 k-points, spin-polarised, light settings) on 16 vCPUs, summing to 5.9 min.", "r²SCAN relaxation (24 atoms, 84 k-points, 7 steps): 30 s on 16 vCPUs (Intel Xeon).", "r²SCAN single point with band energies (24 atoms, 90 k-points, bands at 94 k-points): 19 s on 16 vCPUs (AMD EPYC).", "Together these used 1.9 vCPU-hours."]}}